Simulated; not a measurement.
{"formula": "Cd2Ru(CN)6", "space_group": "P-31m", "property": "lattice thermal conductivity", "of": {"temperature_K": 600}, "method": {"name": "the phonons' Boltzmann equation with three-phonon, four-phonon and isotope scattering, and wave-like tunnelling between branches, on forces from r²SCAN", "program": "The DFT code, phono3py 4.13 and FourPhonon 1.3, with our own scripts for the force constants", "known_error": "In our tests near 300 K, some in PBEsol, crystals that were too anharmonic for this method or had imaginary modes came out at 0.3 to 4 times the measured value."}, "notes": ["The crystal is taken as perfectly ordered, and any mixing of its elements on one kind of site, as in a solid solution, would usually lower the conductivity, and greatly if their masses differ widely.", "Wavevectors q are in the reciprocal axes of the conventional cell.", "The remaining notes are on the crystal's structure and ground state.", "The gap in r²SCAN is typically 20 to 30% too narrow, by our tests."], "caution": "Some of these results are doubtful; see the notes after them.", "structure": {"cell": {"a": 6.355, "c": 6.623}, "sites": [["Cd", "2c", "1/3", "2/3", 0], ["Ru", "1b", 0, 0, 0.5], ["C", "6k", 0.2494, 0, 0.3155], ["N", "6k", 0.3846, 0, 0.1949]], "relaxed_in": "r²SCAN", "starting_structure": "a calculated one from the Open Quantum Materials Database"}, "values": {"conductivity_W_per_m_K": null}, "ground_state": {"method": "r²SCAN", "program": "dft", "energy_above_hull_meV_per_atom": 133, "magnetic_order": "none"}, "notes_on_the_results": {"notes": ["The conductivity isn't settled, since the calculation gives its phonons a mean width of 22.4% of their frequencies, counting none as over 100%, which is too wide for the method, whose limit is 8%. That width may be the method's error, since the crystal has stiff bonds, with phonons up to 2163 cm⁻¹, and where such bonds swing, as in a molecular ion, this method can overstate four-phonon scattering. Without four-phonon scattering, whose calculated rates are unsure once they are so high, the mean width would be 6.2%. The fitted force constants give no imaginary phonon.", "The solution itself came to 1.07 W/(m K), as a mean over directions. That and the figures below may be far off, and count as no values. In our tests, crystals that were too anharmonic mostly came out at 0.4 to 0.9 times their measured conductivities, but CuI at 4 times. The force constants were fitted to the forces in 84 randomly displaced supercells, with Born charges found by perturbation theory with r²SCAN.", "By direction, the solution came to 1.02 W/(m K) in the plane of a and b, and 1.16 along c.", "The heat capacity is 2.26 MJ/(m³ K). In displacements as large as classical thermal motion's, the cubic forces are 21% of the harmonic ones. The strongest bonds set that figure, which says little of a loosely held atom. Over all the modes, most of which carry little heat, the phonons' widths are on average 22.4% of their frequencies, and would be 6.2% without four-phonon scattering. Four-phonon collisions make 58% of the scattering of those that carry the heat.", "Half of the heat is carried by phonons below 38 cm⁻¹, and nine tenths below 149, in a spectrum that reaches 2163 and whose widest gap runs from 593 to 2051. Half is carried by free paths of over 6.8 nm, in modes that hold 0.53% of the heat capacity. Half is carried by phonons that are faster than 2.3 km/s, and half by those that live longer than 2.4 ps. These medians follow whichever modes still carry the heat, so more scattering can raise them.", "By frequency, in steps of 50 cm⁻¹ from zero, the shares of the heat are 61, 24, 5, 3, 2 and 1%, with 4% above 300. By branch, counted from the lowest at each wavevector, the first 6 carry 27, 31, 20, 4, 2 and 3%, and the other 39 together 14%.", "These are the 8 modes with the largest shares of the heat on this mesh of 567 wavevectors, each with its number of equivalent wavevectors, its frequency, speed and lifetime, and their joint share: branch 3 at q = (1/9, 0, 0), ×6, 32 cm⁻¹, 4.6 km/s, 5.9 ps, 8.5%; branch 2 at q = (1/9, 0, 1/7), ×12, 26 cm⁻¹, 3.0 km/s, 6.8 ps, 8.0%; branch 1 at q = (1/9, 0, 0), ×6, 14 cm⁻¹, 2.0 km/s, 22 ps, 6.2%; branch 2 at q = (1/9, 0, 0), ×6, 23 cm⁻¹, 3.4 km/s, 8.1 ps, 6.2%; branch 3 at q = (1/9, 0, 1/7), ×12, 52 cm⁻¹, 4.5 km/s, 1.3 ps, 3.3%; branch 1 at q = (1/9, 0, 1/7), ×12, 20 cm⁻¹, 2.0 km/s, 6.0 ps, 3.1%; branch 3 at q = (1/9, 1/9, 0), ×6, 55 cm⁻¹, 4.4 km/s, 2.4 ps, 2.5%; branch 2 at q = (2/9, 0, 1/7), ×12, 37 cm⁻¹, 2.9 km/s, 2.4 ps, 1.9%. The modes nearest Γ also stand for the longer waves that the mesh misses, so their shares, and those of the lowest frequencies, depend on the mesh. The four-phonon rates are sampled at random, so the lifetime and share of a mode that is scattered mostly that way can be far off.", "It would be 80% higher without four-phonon scattering, the same with one isotope of each element, and the same by relaxation times. Tunnelling between modes gives 56% of it, or 0.60 W/(m K), which is left out of the shares of the heat above. Our own correction for the longest sound waves, which phono3py's mesh samples poorly, gives 7% of the conductivity. In grains of 100 nm, whose walls scatter every phonon, it is 1.01 W/(m K), or 94% as much. That includes 0.60 W/(m K) of tunnelling, which was calculated again with the walls' scattering added to the modes' widths. Of the heat in those grains, tunnelling aside, half is carried below 43 cm⁻¹ and nine tenths below 172, and the lowest three branches carry 74%. With tunnelling, the conductivity within such a grain is 0.96 W/(m K) along a, 0.96 along b and 1.12 along c. Tunnelling isn't calculated again for the mean values without four-phonon scattering and with one isotope of each element, but is held at 0.60 W/(m K).", "By the fitted force constants, the lowest optical mode at Γ is 70 cm⁻¹, moving the atoms mostly along c, with 93% of its kinetic energy on Cd; and the lowest mode of the waves that double the cell, at L, is 47 cm⁻¹, with 66% of its kinetic energy on Cd, 14% on N and 12% on Ru. A mode can be low because its atoms are heavy, so these shares needn't show which atom is held most loosely.", "At 600 K its phonons are strongly damped. Heat then also shifts their frequencies, which is left out, and can change the value by a third or more. The widths and the four-phonon share may be too high, and the conductivity too low, since the crystal has stiff bonds, with phonons up to 2163 cm⁻¹, and where such bonds swing, as in a molecular ion, this method can overstate four-phonon scattering.", "A separate calculation of its harmonic spectrum, by frozen waves, found no imaginary mode at its own wavevectors."]}, "run_times": {"this_property": ["Drawing of randomly displaced supercells: 1 s on 4 vCPUs (AMD EPYC).", "r²SCAN single point, 50 runs: from 7 s to 15 s (both of those: 75 atoms, 4 k-points) on 16 vCPUs (AMD EPYC), summing to 8.2 min.", "r²SCAN single point, 38 runs: from 10 s (45 atoms, 4 k-points) to 23 s (45 atoms, 2×2×2 k-mesh) on 4 vCPUs (AMD EPYC), summing to 12 min.", "r²SCAN DFPT permittivity and Born charges with their ground state (15 atoms, 4×4×4 k-mesh, further k-points of its own for the field's response): 13 s on 16 vCPUs (AMD EPYC).", "phono3py and FourPhonon, phonon Boltzmann transport with three-phonon scattering and randomly sampled four-phonon processes, after a fit of force constants to given forces (15 atoms, 567 three-phonon q-points): 3.4 min on 16 vCPUs (AMD EPYC).", "Together these used 3.9 vCPU-hours."]}}